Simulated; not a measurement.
{"formula": "SrAu2Al2", "space_group": "I4/mmm", "property": "optical response and colour of a metal", "method": {"name": "r²SCAN", "program": "dft", "known_error": "In our tests on 21 metals, its reflectance near 633 nm missed the measured one by 4 percentage points in the median, but by 19 to 28 in copper, TiN and AuAl₂, and in an earlier test by 38 in VN."}, "notes": ["The spectrum is that of independent particles, without local fields or spin–orbit coupling. The free electrons' damping isn't calculated, but taken as 0.1 eV. The transitions between bands are smeared by 0.1 eV, and their lifetimes, which would smooth peaks and dips, are left out.", "A reflectance is a flat surface's at normal incidence, and the colour is that of its mirror reflection in daylight. They and ε are means over polarisations. The film is free-standing and has that mean ε, and the sunlight is AM1.5G. The sphere is far smaller than the wavelength, and a value for a range is a mean over photon energy. The dip is the lowest clear local minimum from 390 to 750 nm, and its place is only rough.", "r²SCAN puts the filled d bands of Au too high, so any transitions from them begin too low, in a true metal by some tenths of an eV.", "The lowest plasmon is taken as the first energy at which ε₁ rises through zero with an ε₂ under 2, or under 5 if that zero is sharp. The strongest peak of energy loss can lie far higher. Over 8 eV ε₁ often grazes zero, so the plasmon can be many eV wide, and another zero could have counted. Its energy hasn't been tested against measurement."], "structure": {"cell": {"a": 4.353, "c": 11.326}, "sites": [["Sr", "2a", 0, 0, 0], ["Au", "4e", 0, 0, 0.3729], ["Al", "4d", 0, 0.5, 0.25]], "relaxed_in": "r²SCAN", "starting_structure": "a calculated one from the Open Quantum Materials Database"}, "values": {"unscreened_plasma_energy_of_free_electrons_eV": 5.9, "least_unscreened_plasma_energy_over_polarisations_eV": 4.61, "polarisation_of_plasmon_and_onset": "across c", "lowest_plasmon_eV": 9.09, "interband_onset_eV": null, "reflectance_percent": {"450 nm": 64, "550 nm": 63, "633 nm": 63, "650 nm": 63}, "permittivity_at_633_nm": {"ε1": -10, "ε2": 18}, "dip_in_reflectance": {"wavelength_nm": 590, "reflectance_percent": 62}, "interband_ε2": {"0.5 eV": 51, "0.75 eV": 28, "1 eV": 16, "1.25 eV": 16, "1.5 eV": 23, "2 eV": 17, "3 eV": 7.6, "5 eV": 4.7}, "plasmonic_quality_−ε1/ε2_at_633_nm": 0.57, "colour_CIELAB": {"L*": 84, "a*": -3, "b*": 0, "C*": 3}, "sunlight_absorbed_by_an_opaque_piece_percent": 32, "daylight_through_a_10_nm_film_percent": 25, "width_of_hyperbolic_range_eV": 0.0, "absorption_of_a_small_sphere_in_water_um2_per_um3": {"400 to 700 nm": 21, "700 to 1350 nm": 5.2}, "mean_interband_ε2_from_800_to_2500_nm": 24}, "ground_state": {"method": "r²SCAN", "program": "dft", "energy_above_hull_meV_per_atom": 0, "magnetic_order": "none"}, "notes_on_the_results": {"notes": ["The free electrons' plasma energy is 5.90 eV (6.5 across c and 4.6 along c). The plasmon is given for light polarised across c, where the crystal conducts best. With the transitions between bands, the lowest plasmon lies at 9.09 eV, where that polarisation's ε₁ rises through zero and ε₂, with the free electrons' part, is 1.7.", "Up to 8 eV, the mean ε₂ of the transitions between bands has a local peak of 28 at 1.6 eV. For light polarised across c, the ε₂ of the transitions between bands is already over 1 at 0.3 eV, the lowest energy that is looked at, so no onset is given. A clear window, in which it stays under 1 just above the plasmon, is looked for only where the plasmon lies under 5 eV.", "At 633 nm, by axis, ε is −5.2 + 14i across c and −21 + 26i along c. Depending on the polarisation, it reflects 57% across c and 74% along c, a contrast of 18 points by the unrounded values.", "The absorption of a small sphere of it in water has no strong, clear peak between 0.5 and 5 eV, but rises to 84 μm² per μm³ by 5 eV. The sphere's plasmon needs ε₁ near −3.5 and a small ε₂.", "From 1.07 eV to 1.62 eV, ε₁ is negative for one polarisation and positive for another. But to count as hyperbolic it has to be larger in size than ε₂ in both, and no such range is 0.05 eV wide. Within that stretch it comes nearest at 1.24 eV, where ε is −24 + 16i across c and 14 + 21i along c."]}, "run_times": {"this_property": ["r²SCAN single point with independent-particle optics (5 atoms, 576 k-points, 66 bands, k·p interpolation between the k-points): 58 s on 4 vCPUs (Intel Xeon)."]}}